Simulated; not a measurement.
{"formula": "Pd3Cu6Au", "space_group": "P2_1/m", "property": "relaxed structure and formation energy", "method": {"name": "r²SCAN", "program": "dft", "known_error": "On alloys and other crystals with few anions or none in our tests, it missed measured formation enthalpies by 0.05 eV per atom and volumes by 1.5% on average. Its competing phases and elements may have used any of our builds. Put on one zero, their energies agreed within 0.13 meV per atom in nine of ten, but about one magnetic run in fifty ended in another state."}, "notes": ["A learned potential took the relaxation's first steps, and DFT finished it. No distortion of lower symmetry was looked for, except any that an order of spins or orbitals brings, so the crystal may be unstable against one.", "The values with spin–orbit coupling rest on a further run, with no atom moved. All the others leave it out.", "The hull is built from a list of measured and predicted phases of these elements, in the same method. Most of those were relaxed by a learned potential and then loosely by DFT, which in a few left the potential's cell as it was.", "In our tests the cohesive energies of 22 transition metals missed by 0.4 eV per atom on average, and a compound carries its elements' errors in proportion.", "The states at the Fermi level are averaged over about 0.1 eV.", "A label such as Pd1 counts that element's sites, in the structure's order.", "The formation energy is relative to fcc Pd (ferromagnetic in r²SCAN, unlike the real metal; the moments lower that metal by about 10 meV per Pd atom), fcc Cu and fcc Au.", "Our list of phases has no other structure of this formula, so none was compared."], "values": {"formation_energy_eV_per_atom": -0.099, "energy_above_hull_meV_per_atom": 23, "cohesive_energy_eV_per_atom": 4.01, "band_gap_eV": 0.0, "states_at_fermi_level_per_eV_per_atom": 0.3, "unenhanced_sommerfeld_coefficient_mJ_per_K2_per_mol_of_atoms": 0.7, "density_g_per_cm3": 11.31, "volume_Å3_per_atom": 13.17, "magnetic_order": "none", "formation_energy_with_spin_orbit_eV_per_atom": -0.102, "band_gap_with_spin_orbit_eV": 0.0, "states_at_fermi_level_with_spin_orbit_per_eV_per_atom": 0.3, "dimensions_of_bonding": 3, "is_polar": false, "nearest_neighbours_Å": {"Cu–Cu": 2.54, "Pd–Cu": 2.54, "Cu–Au": 2.58}, "neighbours": {"Pd1 and Pd3": "8 Cu at 2.58 to 2.64 Å and 4 Pd at 2.78 Å [cuboctahedron]", "Pd2": "10 Cu at 2.54 to 2.69 Å and 2 Pd at 2.78 Å [cuboctahedron]", "Cu1": "5 Pd (1 at 2.54, 3 at 2.60 and 1 at 2.61 Å), 1 Au at 2.58 Å and 6 Cu (2 at 2.62, 2 at 2.73 and 2 at 2.75 Å) [cuboctahedron]", "Cu2 and Cu5": "5 Cu at 2.59 to 2.83 Å, 4 Pd at 2.58 to 2.64 Å and 3 Au at 2.62 to 2.74 Å [cuboctahedron]", "Cu3": "4 Pd (1 at 2.54, 1 at 2.60 and 2 at 2.61 Å), 7 Cu at 2.54 to 2.75 Å and 1 Au at 2.61 Å [cuboctahedron]", "Cu4": "8 Cu at 2.54 to 2.64 Å, 2 Pd at 2.69 Å and 2 Au at 2.72 Å [cuboctahedron]", "Cu6": "5 Cu (1 at 2.56, 2 at 2.73 and 2 at 2.79 Å) and 7 Pd at 2.59 to 2.66 Å [cuboctahedron]", "Au": "10 Cu at 2.58 to 2.74 Å and 2 Au at 2.87 Å [cuboctahedron]"}, "shortest_distances_of_other_pairs_Å": {"Pd–Au": 3.45}, "lowest_mixture_of_other_formulas": [{"formula": "PdCu2Au", "space_group": "I4/mmm", "share_of_atoms": 0.4, "formation_energy_eV_per_atom": -0.14, "structure_is_from": "OQMD"}, {"formula": "PdCu3", "space_group": "P4/mmm", "share_of_atoms": 0.32, "formation_energy_eV_per_atom": -0.102, "structure_is_from": "the Materials Project"}, {"formula": "Pd3Cu4", "space_group": "R-3", "share_of_atoms": 0.28, "formation_energy_eV_per_atom": -0.121, "structure_is_from": "Alexandria"}], "energy_above_that_mixture_meV_per_atom": 23}, "structure": {"cell": {"a": 7.943, "b": 3.905, "c": 8.532, "beta": 95.32}, "sites": [["Pd", "2e", 0.0524, 0.25, 0.399], ["Pd", "2e", 0.2511, 0.25, 0.9906], ["Pd", "2e", 0.8478, 0.25, 0.8043], ["Cu", "2e", 0.1452, 0.25, 0.7006], ["Cu", "2e", 0.3516, 0.25, 0.2907], ["Cu", "2e", 0.5497, 0.25, 0.9079], ["Cu", "2e", 0.6539, 0.25, 0.1988], ["Cu", "2e", 0.7544, 0.25, 0.4987], ["Cu", "2e", 0.9494, 0.25, 0.1023], ["Au", "2e", 0.4459, 0.25, 0.6082]], "relaxed_in": "r²SCAN", "before_relaxation": {"source": "a calculated one from the Alexandria database", "space_group": "P2_1/m", "cell": {"a": 8.2, "b": 3.895, "c": 8.59, "beta": 93.48}, "sites": [["Pd", "2e", 0.0522, 0.25, 0.399], ["Pd", "2e", 0.2522, 0.25, 0.9901], ["Pd", "2e", 0.8478, 0.25, 0.8043], ["Cu", "2e", 0.1452, 0.25, 0.7007], ["Cu", "2e", 0.3509, 0.25, 0.291], ["Cu", "2e", 0.5499, 0.25, 0.9073], ["Cu", "2e", 0.6533, 0.25, 0.1985], ["Cu", "2e", 0.7543, 0.25, 0.4994], ["Cu", "2e", 0.9499, 0.25, 0.1018], ["Au", "2e", 0.4456, 0.25, 0.6085]]}}, "notes_on_the_results": {"notes": ["No lower state came from starting with parallel spins.", "Its electrons could fill whole bands, but these overlap the next by at least 0.98 eV."]}, "run_times": {"relaxation_and_ground_state": ["The learned potential PET-MAD, first guess at the structure, which DFT may not use (20 atoms): 9 s on 4 vCPUs (AMD EPYC).", "r²SCAN single point (20 atoms, 36 k-points, spin-polarised): 59 s on 4 vCPUs (Intel Xeon).", "r²SCAN single point, 4 runs (20 atoms): from 21 s (120 k-points, light settings) to 45 s (336 k-points) on 16 vCPUs (Intel Xeon), summing to 2.0 min.", "r²SCAN relaxation, 2 runs (20 atoms): 33 s (150 k-points, 6 steps) and 48 s (336 k-points, 5 steps) on 16 vCPUs (Intel Xeon).", "r²SCAN single point with band energies (20 atoms, 180 k-points, bands at 258 k-points): 74 s on 16 vCPUs (Intel Xeon).", "r²SCAN single point with density of states (20 atoms, 72 k-points, 576-point k-mesh for the density of states): 45 s on 16 vCPUs (Intel Xeon).", "r²SCAN+SOC single point with density of states (20 atoms, 72 k-points, 576-point k-mesh for the density of states): 2.3 min on 16 vCPUs (Intel Xeon).", "Together these used 2.1 vCPU-hours."]}}